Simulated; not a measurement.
{"formula": "Lu2Ti2O7", "space_group": "Fd-3m", "property": "point defect", "of": {"defect": "O vacancy", "site": ["O", "48f", 0.4179, 0.125, 0.125]}, "method": {"name": "r²SCAN supercell at one k-point, searched from several starting structures in PBEsol, corrected for its size, and set against HSE06's band edges", "program": "VASP 6.6.1, with our DFT code for the band edges and the permittivity, and pydefect 0.10.1 for the correction", "known_error": "Seven anion vacancies' levels were 0.6 eV from measured ones on average; formation energies were 0.5 eV off for Schottky and Frenkel pairs, nearly all in halides, and a like calculation of neutral oxygen vacancies was 0.8 eV off."}, "notes": ["The remaining notes are on the crystal's structure and ground state.", "A real form can lie above another if it is made at high pressure or temperature. DFT can also misrank two forms, as r²SCAN puts rutile above anatase, and hcp Co above bcc.", "In a wide-gap oxide of Ti, V, Nb, Ta, Mo or W, the gap in r²SCAN is typically 0 to 15% below the measured edge of absorption, by our tests."], "caution": "Some of these results are doubtful; see the notes after them.", "structure": {"origin_choice": 2, "cell": {"a": 9.999}, "sites": [["Lu", "16c", 0, 0, 0], ["Ti", "16d", 0.5, 0.5, 0.5], ["O", "8a", 0.125, 0.125, 0.125], ["O", "48f", 0.4179, 0.125, 0.125]], "relaxed_in": "r²SCAN", "starting_structure": "a calculated one from the Materials Project"}, "values": {"stable_charges": null, "transition_levels": null, "formation_energy_with_fermi_level_at_valence_band_top_eV": null, "formation_energy_with_fermi_level_in_mid_gap_eV": null}, "ground_state": {"method": "r²SCAN", "program": "our DFT code", "energy_above_hull_meV_per_atom": 19, "magnetic_order": "none"}, "notes_on_the_results": {"notes": ["Charges from +2 to 0 were calculated, in a supercell of 88 atoms whose images lie 10.0 Å apart. There, at one mean-value k-point, away from Γ, VASP relaxed seven defect structures with PBEsol, and then, with r²SCAN, the best at each charge that the defect held. A relaxation stops, often at its first step in the second functional, once it is predicted to gain under 4 meV more in the first or 8 meV in the second, and that gain is counted. One that runs out of steps may have up to 50 meV left. The size correction (after Kumagai and Oba) uses a static permittivity of over 200. Of two sites it is on the one that is lowest at a charge of +2, by 2.90 eV in PBEsol. Its other charges were started only there, and on another site its levels may differ.", "The band edges are HSE06's, by our DFT code, 4.3 eV apart. Aligned by the mean electrostatic potential, HSE06's valence-band top lies 0.72 eV below r²SCAN's, and its conduction-band bottom 0.54 eV above r²SCAN's, whose gap is 3.06 eV with the supercell's settings. Unless it is said below, a deep level stays put while those edges move, so its depth changes by that edge's shift.", "The defect's levels aren't settled, since the perfect crystal itself gains by the distortion that the defect sets off.", "What follows is what came out all the same, and none of it is settled. Started from the distortion around one of the defect's states, the perfect supercell falls by 0.19 eV in PBEsol, and each state's energy may hold a gain of that kind. As the Fermi level rises through the gap, the defect's charge goes from +2 to 0. (+2/0) lies 3.52 eV above the valence-band top and 0.80 eV below the conduction-band bottom. It takes more than one electron at once (negative U), and there the charge +1 lies 0.20 eV higher with its electron self-trapped (and its self-interaction taken out).", "At a charge of +2, its 2 nearest Ti (at first 1.95 Å away) move about 0.25 Å outwards. At a charge of 0, its 2 nearest Ti (at first 1.95 Å away) move about 0.1 Å outwards.", "Formation energy, not settled: −1.04 eV with the Fermi level in mid-gap (−5.36 eV at the valence-band top and 1.69 eV at the conduction-band bottom), under the conditions of growth that favour the defect most, with a chemical potential, counted from the element at 0 K, of −3.35 eV for O, in equilibrium with solid Lu₂TiO₅ from the Materials Project and solid Lu₃Ti₄O₁₂ (structure by analogy). Under the conditions that favour it least, it costs 2.25 eV more. Where the energy is below zero, the defect would form until it had moved the Fermi level. These energies put the crystal 3 meV per atom above its competing phases of other formulas, which is within the functional's error, so it is taken as level with them, which narrows the chemical potentials' range or fixes them.", "At a charge of +1 the defect can capture a hole from the valence-band top, which frees 3.72 eV. Its luminescence isn't settled, since its levels aren't, so these numbers are only for information. The atoms then move, by 2.9 amu^½ Å in mass-weighted distance, and give 0.95 eV to phonons, so the emission peaks at 2.77 eV. Of that relaxation, 0.32 eV is the correction for the cell's size, mostly for the ions' polarisation beyond it. The motion and its forces are only those within the cell. By the forces that set off that motion, the phonons' mean energy is 61 meV, and so the Huang–Rhys factor is 16. That makes the band 0.57 eV wide at half its height in the cold, and 0.63 eV at 300 K. The two states' parabolas cross 2.0 eV up, which is the classical barrier to capture without light. Any error in HSE06's gap passes into these energies. This capture is at the level (+2/+1), 3.72 eV above the valence-band top and 0.60 eV below the conduction-band bottom. That isn't among the levels above, since the state at a charge of +1 misses being stable by 0.20 eV where it comes nearest. In that state the electron traps itself. It is shared by two Ti, which close from 3.39 to 3.20 Å and hold 33% and 28% of its orbital.", "No run was made at a negative charge, since the search stops where PBEsol shows no level of the defect's own for more electrons, so such a state isn't ruled out.", "The remaining notes are on the crystal's structure and ground state.", "The crystal lies 19 meV per atom above another structure of this formula, one built by analogy with a form of Tb₂Ti₂O₇, in space group P2_1."]}, "run_times": {"this_property": ["Our DFT code, r²SCAN single point (22 atoms, 4×4×4 k-mesh): 10 s on 4 vCPUs (AMD EPYC).", "Our DFT code, HSE06 single point with band energies (22 atoms, 3×3×3 k-mesh, bands at 2 k-points): 52 s on 16 vCPUs (AMD EPYC).", "Our DFT code, r²SCAN single point with band energies (22 atoms, 4×4×4 k-mesh, bands at 4 k-points): 9 s on 4 vCPUs (AMD EPYC).", "Our DFT code, r²SCAN DFPT Γ-point phonons, permittivity and Born charges with their ground state (22 atoms, 4×4×4 k-mesh, further k-points of its own for the field's response): 55 s on 16 vCPUs (AMD EPYC).", "pydefect, finite-size charge corrections, 11 runs: 2 to 7 s each on 4 vCPUs (AMD EPYC), summing to 31 s.", "Its runs, timed or not, include those on the perfect crystal, and any on an element, but not those behind its hull of competing phases."]}}